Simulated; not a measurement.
{"formula": "SrLaAsSe", "space_group": "R3m", "property": "point defect", "of": {"defect": "Zr on La's site"}, "method": {"name": "r²SCAN+rVV10 supercell at one k-point, searched from several starting structures in PBEsol, corrected for its size, and set against HSE06's band edges", "program": "VASP 6.6.1, with our DFT code for the band edges and the permittivity, and pydefect 0.10.1 for the correction"}, "notes": ["Charges from +1 to −1 were calculated, in a supercell of 48 atoms whose images lie 11.7 Å apart. There, at one mean-value k-point, away from Γ, VASP relaxed ten defect structures with PBEsol, and then, with r²SCAN+rVV10, the best at each charge that the defect held. A relaxation stops, often at its first step in the second functional, once it is predicted to gain under 4 meV more in the first or 8 meV in the second, and that gain is counted. One that runs out of steps may have up to 50 meV left. The size correction (after Kumagai and Oba) uses a static permittivity of 14.8 to 19.6 by axis.", "Only the nearest neighbours are listed, so longer bonds may be left out.", "The remaining notes are on the crystal's structure and ground state.", "The gap in r²SCAN+rVV10 is typically 20 to 30% too narrow, by our tests."], "caution": "Some of these results are doubtful; see the notes after them.", "values": {"host_band_gap_eV": 1.36, "stable_charges": [1, 0], "transition_levels": [{"charges": "+1/0", "above_valence_band_eV": 1.35, "below_conduction_band_eV": 0.02, "kind": "shallow donor"}], "formation_energy_with_fermi_level_at_valence_band_top_eV": {"+1": -0.21, "0": 1.14}, "formation_energy_with_fermi_level_in_mid_gap_eV": 0.47, "growth_for_these_energies": {"favours_the_defect": "most", "chemical_potentials_from_elements_at_0_K_eV": {"Zr": -0.62, "La": -1.58}, "in_equilibrium_with": ["the phases into which the crystal would decompose, in its place", "solid LaAs from the Materials Project", "solid ZrAs from the Materials Project"]}}, "structure": {"cell": {"a": 4.402, "c": 21.583}, "sites": [["Sr", "3a", 0, 0, 0], ["La", "3a", 0, 0, 0.4933], ["As", "3a", 0, 0, 0.753], ["Se", "3a", 0, 0, 0.2456]], "relaxed_in": "r²SCAN+rVV10", "starting_structure": "a calculated one from the Alexandria database"}, "ground_state": {"method": "r²SCAN+rVV10", "program": "our DFT code", "energy_above_hull_meV_per_atom": 65, "magnetic_order": "none"}, "notes_on_the_results": {"notes": ["Aligned by the mean electrostatic potential, HSE06's valence-band top lies 0.18 eV below r²SCAN+rVV10's, and its conduction-band bottom 0.08 eV above r²SCAN+rVV10's, whose gap is 1.10 eV with the supercell's settings. Unless it is said below, a deep level stays put while those edges move, so its depth changes by that edge's shift.", "The level (+1/0) is shallow: no deeper state of its electron was found by a search that began in PBEsol, and a hydrogen-like model with a calculated band mass of 0.36 free-electron masses binds it by roughly 0.016 eV.", "At a charge of +1, it has 3 As at 2.70 Å and 3 Se at 3.04 Å, where La had 3 As at 3.00 Å and 3 Se at 3.14 Å.", "These energies put the crystal 65 meV per atom above its competing phases of other formulas, so it is taken as level with them, which narrows the chemical potentials' range or fixes them.", "Where Zr has a partly filled d or f shell, its levels are less sure, since r²SCAN misplaces such a shell. Much of the conduction-band bottom lies on La, whose 4f levels r²SCAN+rVV10 misplaces, so the defect's levels are less sure than usual. At a charge of −1 the extra electrons spread widely from each of the search's usual starting structures that settled in PBEsol, whose conduction band lies too low. So four distorted starting structures were relaxed again at a k-point where that band lies 0.27 eV higher. None gave a settled structure with those electrons localised in the gap. A DX centre isn't ruled out.", "With the Fermi level less than 0.21 eV above the valence-band top its energy is below zero, so it would form until it had pushed the Fermi level back. No growth is in equilibrium with so unstable a crystal. Its own atoms' chemical potentials are on average 0.07 eV higher than those that are used, and one element's may be many times that, which would shift the formation energies, but not the levels."], "on_the_method": {"known_error": "Twenty donors' levels were 0.15 eV from measured ones on average, but the seven deeper than 0.1 eV were 0.4 off and the worst 1.4; formation energies were 0.5 eV off for Schottky and Frenkel pairs, nearly all in halides, and a like calculation of neutral oxygen vacancies was 0.8 eV off."}}, "run_times": {"this_property": ["Our DFT code, r²SCAN single point, 2 runs (4 atoms): 5 s (108 k-points) and 9 s (338 k-points) on 4 vCPUs (AMD EPYC).", "Our DFT code, r²SCAN single point with band energies, 3 runs (4 atoms): from 5 s (108 k-points, bands at 8 k-points) to 11 s (108 k-points, bands at 69 k-points) on 4 vCPUs (AMD EPYC), summing to 24 s.", "Our DFT code, HSE06 single point (4 atoms, 108 k-points): 16 s on 16 vCPUs (AMD EPYC).", "Our DFT code, r²SCAN DFPT Γ-point phonons, permittivity and Born charges with their ground state (4 atoms, 196 k-points, further k-points of its own for the field's response): 23 s on 16 vCPUs (AMD EPYC).", "pydefect, finite-size charge corrections, 10 runs: 2 to 3 s each on 4 vCPUs, summing to 26 s.", "Its runs, timed or not, include those on the perfect crystal, and any on an element, but not those behind its hull of competing phases."]}}